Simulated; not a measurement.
{"formula": "BaSm2PdO5", "space_group": "P4/mbm", "property": "relaxed structure and formation energy", "method": {"name": "r²SCAN", "program": "our DFT code", "known_error": "On compounds of trivalent lanthanides with 4f in the core in our tests, it missed measured volumes by 1.5% and five formation enthalpies by 0.1 eV per atom on average. Its competing phases and elements may have used any of our builds. Put on one zero, their energies agreed within 0.13 meV per atom in nine of ten, but about one magnetic run in fifty ended in another state."}, "notes": ["A learned potential took the relaxation's first steps, and DFT finished it. No distortion of lower symmetry was looked for, except any that an order of spins or orbitals brings, so the crystal may be unstable against one.", "The hull is built from a list of measured and predicted phases of these elements, in the same method. Most of those were relaxed by a learned potential and then loosely by DFT, which in a few left the potential's cell as it was.", "A label such as O1 counts that element's sites, in the structure's order.", "Our list of phases has no other structure of this formula, so none was compared.", "Sm is calculated as trivalent, with its 4f electrons held in the core, so their moment and levels are left out. Its PAW file is pslibrary's, regenerated with an added f projector that was set by agreement with VASP.", "Holding 4f in the core leaves false steps in formation energy from one lanthanide to the next. In our tests against measurement, and relative to La₂O₃, the sesquioxides in plain r²SCAN are bound too weakly by 0.4 eV for each Pr, 0.25 for Nd and 0.1 for Sm, and too strongly by up to 0.1 for Tb to Er and 0.2 for Tm. Gd's and Lu's, with 4f in the valence, are 0.15 and 0.2 too weak on that scale. The steps are smaller in alloys. The energy above the hull mostly cancels these steps. A frozen 4f shell overstates the lanthanides' contraction. In our r²SCAN tests against measured cells, insulators' volumes were typically 2% too large with Pr or Nd and 1 to 2% too small with Dy to Tm, against 0.5% too large with Y, La or Lu. Sm's empty 4f level may really lie below the conduction band, and narrow the gap.", "The gap in r²SCAN is usually too narrow, unless a real 4f level lies inside it."], "values": {"formation_energy_eV_per_atom": -2.917, "energy_above_hull_meV_per_atom": 0, "band_gap_eV": 2.65, "gap_is_direct": false, "least_direct_gap_eV": 2.73, "density_g_per_cm3": 7.92, "volume_Å3_per_atom": 14.55, "magnetic_order_without_4f_moments": "none", "dimensions_of_bonding": 3, "is_polar": false, "nearest_neighbours_Å": {"Pd–O": 2.0, "Sm–O": 2.28, "Ba–O": 2.95}, "neighbours": {"Ba": "10 O (2 at 2.95 and 8 at 2.97 Å)", "Sm": "8 O (2 at 2.28, 2 at 2.47 and 4 at 2.55 Å)", "Pd": "4 O at 2.00 Å [PdO₄ square, angles 83 to 97°]", "O1": "4 Sm at 2.47 Å and 2 Ba at 2.95 Å", "O2": "1 Pd at 2.00 Å, 3 Sm (1 at 2.28 and 2 at 2.55 Å) and 2 Ba at 2.97 Å"}, "shortest_distances_of_other_pairs_Å": {"Sm–Sm": 3.26, "Ba–Pd": 3.33, "Sm–Pd": 3.37, "Ba–Sm": 3.84}, "lowest_mixture_of_other_formulas": [{"formula": "Sm2O3", "space_group": "Ia-3", "share_of_atoms": 0.417, "formation_energy_eV_per_atom": -3.729, "structure_is_from": "the Materials Project"}, {"formula": "Ba2PdO3", "space_group": "Immm", "share_of_atoms": 0.333, "formation_energy_eV_per_atom": -2.196, "structure_is_from": "the Materials Project"}, {"formula": "Sm2Pd2O5", "space_group": "P4_2/m", "share_of_atoms": 0.25, "formation_energy_eV_per_atom": -2.393, "structure_is_by_analogy": true}], "energy_above_that_mixture_meV_per_atom": -33}, "measured": ["Measured at an unlisted temperature: a = 6.667 Å and c = 5.880 Å (Monatshefte für Chemie 117, 465, 1986; COD 2002118). The relaxed volume is 0.2% larger. In the measured cell, the relaxed fractional coordinates put every atom within 0.02 Å of its measured place.", "Measured: volume 14.52 Å³/atom (diffraction)."], "structure": {"cell": {"a": 6.665, "c": 5.894}, "sites": [["Ba", "2a", 0, 0, 0], ["Sm", "4h", 0.1727, 0.6727, 0.5], ["Pd", "2d", 0, 0.5, 0], ["O", "2b", 0, 0, 0.5], ["O", "8k", 0.3592, 0.8592, 0.2534]], "relaxed_in": "r²SCAN", "before_relaxation": {"source": "a measured one from the Crystallography Open Database", "space_group": "P4/mbm", "cell": {"a": 6.667, "c": 5.88}, "sites": [["Ba", "2a", 0, 0, 0], ["Sm", "4h", 0.1736, 0.6736, 0.5], ["Pd", "2d", 0, 0.5, 0], ["O", "2b", 0, 0, 0.5], ["O", "8k", 0.36, 0.86, 0.252]]}}, "notes_on_the_results": {"notes": ["Through its 10 O, Ba shares faces with 8 Sm, edges with 4 Ba and 4 Pd, and corners with 2 Ba and 8 Sm. Through its 8 O, Sm shares faces with 4 Ba and 5 Sm, edges with 2 Pd, and corners with 4 Ba, 2 Sm and 2 Pd. Through its 4 O, Pd shares edges with 4 Ba and 4 Sm, and corners with 4 Sm.", "The formation energy is relative to bcc Ba, rhombohedral Sm, fcc Pd (ferromagnetic in r²SCAN, unlike the real metal; the moments lower that metal by about 10 meV per Pd atom) and O₂ molecules.", "The relaxed crystal is itself among the listed phases, one from the Materials Project, and the Materials Project or the COD lists a sample in its space group.", "No moments survive from a start with parallel spins.", "The band gap is indirect, from Z to a point near k = (0.27, 0.27, 0.5). The least direct gap lies at a point near k = (0.2, 0.2, 0.42). Here k is in the reciprocal axes of the conventional cell."]}, "run_times": {"relaxation_and_ground_state": ["The learned potential PET-OMat, first guess at the structure, which DFT may not use (18 atoms): 8 s on 4 vCPUs (AMD EPYC).", "Our DFT code, r²SCAN single point, 2 runs (18 atoms): 15 s (36 k-points, spin-polarised) and 21 s (144 k-points) on 4 vCPUs (AMD EPYC).", "Our DFT code, r²SCAN relaxation (18 atoms, 36 k-points, 5 steps): 18 s on 4 vCPUs (AMD EPYC).", "Our DFT code, r²SCAN single point with band energies (18 atoms, 36 k-points, bands at 51 k-points): 10 s on 16 vCPUs (AMD EPYC).", "Our DFT code, r²SCAN single point with band energies, 2 runs (18 atoms, 36 k-points): 14 s (bands at 14 k-points) and 25 s (bands at 42 k-points) on 4 vCPUs (AMD EPYC).", "Together these used 9.4 vCPU-minutes."]}}